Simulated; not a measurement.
{"material": "amorphous SiO₂/largely crystalline HfO₂ with an oxide layer of 75% Ho and 25% Ba", "family": "dipole layers between amorphous silica and largely crystalline hafnia", "design": {"dopant": "Ba", "codopant": "Ho", "share": 75}, "added_cations_1e14_per_cm2": {"Ba": 1.81, "Ho": 5.44}, "method": "Learned potentials made this structure. NEP89 quenched the two films, and PET-MAD relaxed them, and then, with every mass set to 25 u, melted the middle of the stack at 5000 K, held it at 3200 K for 4.5 ps, cooled it to 1400 K in 9 ps and then to 100 K, and relaxed it. r²SCAN in our DFT code at 500 eV (PAW, Γ point, dipole correction) then relaxed it for up to 12 steps, towards 0.12 eV/Å. Atoms tagged 0 stayed where the potentials put them, and those tagged 2 moved as one body. The undoped stacks' and crystalline oxides' values were calculated beforehand in our DFT code, with the same PAW files. A threshold shift is the vacuum step of a blank, which is the same stack with a layer of HfO₂, less this stack's. The learned potential is poor for open 4f shells, so it melted Y in place of Ho, and only the DFT relaxation tells the two apart. There Ho is trivalent, with its 4f electrons held in the core, so their levels are left out of the gap.", "check_against_measurements": "This method missed its check: for six elements, differences between mean shifts were 0.32 V off, where 0.25 was allowed and predicting no change gives 0.44. That supports a large change's direction, and not its size. The other quantities are unchecked. No measured shift was compared for Ba. No measured shift was compared for Ho.", "limits": "There is no silicon channel, gate metal or fixed charge, and the layer was put at the interface by hand. The potentials have no explicit long-range electrostatics. PET-MAD's energies favour large dipoles more than r²SCAN's do, so it probably exaggerates differences between layers. The slab's free faces can set its gap. The melt's height is fixed by an assumed volume for each oxide, which the added thickness mostly repeats.", "note": "This is one small glass. Its step scatters from glass to glass by 0.6 to 1.2 V, depending on the layer, so only the mean of many is a prediction. A state's shares are as our DFT code divides it among the atoms, and another division would give other shares.", "caution": "Some of these results are doubtful; see the notes after them.", "zero_of_the_shifts": "The blank only adds HfO₂ to HfO₂, which should shift nothing, yet its vacuum step lies 0.26 ± 0.05 V from that of the stack with no layer, for an unknown cause. So the zero of these shifts is unsure by about that much, and those from the blank were mostly more negative than the measured ones.", "threshold_shift_of_all_cells_V": {"mean": -0.553, "standard_error": 0.078, "cells": 128, "mean_from_the_stack_with_no_layer": -0.289}, "r2SCAN": {"vacuum_step_hafnia_less_silica_eV": -1.533, "slab_gap_eV": 3.959, "highest_filled_state_shares": {"O": 0.95, "Si": 0.04, "Hf": 0.0, "Ho": 0.01, "Ba": 0.0}, "lowest_empty_state_shares": {"O": 0.44, "Si": 0.0, "Hf": 0.56, "Ho": 0.0, "Ba": 0.0}, "threshold_shift_V": 0.558, "largest_force_left_eV_per_angstrom": 0.093, "dopants": {"Ba": {"effective_coordination_number": 6.34, "oxygen_bond_angstrom": 2.781, "share_of_its_oxygens_on_Si": 0.6, "share_of_its_oxygens_on_Hf": 0.4}, "Ho": {"effective_coordination_number": 5.11, "oxygen_bond_angstrom": 2.24, "share_of_its_oxygens_on_Si": 0.38, "share_of_its_oxygens_on_Hf": 0.58}}, "Si_O_Si_bridges": 43, "oxygens_on_one_Si": 10, "O_O_bonds": 0}, "structure_from_the_learned_potentials": {"cell_angstrom": [10.5, 10.5, 29.0], "elements": "O O O O O O Si O Si Si Si O O O O O Si Si Si O O O O O O Si Si Si O O O Si O O O O Si O O O O Si O O O O Si Si O O Si Si O O Si O O O O O Si Si Si Si O O O Si O O O Si O O Hf O O Hf O Hf O O O Hf O Hf O O O O Hf O Hf Hf Hf Hf O O O O O O Hf O O O Hf O Hf O O O O Hf O O Hf Hf O O O Hf O O Hf O Hf O O O Hf Hf O O O Hf Hf O O O O Hf O O Ho Ho O O Ba Ba O O O O Ho O O Ho Ho O O O Ho", "tags": "1011100110110100010100100110001000010111100100001000111100111110010101012111221222212211122121112112112221111211222212122112211221112212211122211111111111111111111", "positions_angstrom": [[7.865, 2.228, 10.235], [5.072, 6.774, 6.413], [5.987, 5.899, 9.732], [8.013, 4.272, 11.788], [1.011, 8.268, 11.967], [7.881, 7.636, 6.076], [1.552, 8.604, 6.418], [5.367, 8.295, 10.649], [4.442, 5.389, 9.642], [4.148, 9.952, 6.251], [8.031, 9.529, 10.888], [3.599, 6.278, 10.713], [2.979, 3.093, 6.32], [3.283, 2.269, 12.107], [3.766, 5.393, 8.143], [9.77, 1.144, 8.508], [4.413, 2.364, 6.552], [3.347, 1.754, 15.701], [8.202, 1.289, 8.911], [4.361, 3.862, 10.217], [1.189, 4.68, 7.902], [5.832, 3.13, 6.244], [9.498, 9.826, 11.633], [2.469, 7.542, 7.283], [9.342, 5.638, 5.355], [0.756, 6.713, 11.553], [3.095, 0.665, 11.777], [9.357, 4.074, 5.801], [6.7, 7.83, 8.267], [0.802, 9.751, 7.282], [0.972, 6.564, 9.946], [0.252, 5.694, 8.763], [4.373, 0.968, 5.703], [9.897, 6.681, 7.763], [2.63, 5.498, 5.82], [7.893, 7.917, 10.545], [3.447, 0.871, 8.705], [0.032, 3.471, 11.849], [0.737, 9.71, 9.736], [5.875, 2.769, 12.089], [9.811, 6.054, 11.978], [7.42, 2.819, 6.524], [1.883, 1.278, 8.522], [4.12, 4.687, 12.708], [0.444, 3.66, 5.714], [4.423, 2.023, 8.14], [1.805, 4.212, 6.445], [0.62, 0.262, 8.521], [3.766, 10.106, 12.747], [3.784, 10.035, 7.843], [9.432, 7.019, 6.222], [6.34, 7.835, 6.69], [4.481, 1.025, 16.655], [9.69, 4.794, 9.636], [6.446, 7.497, 9.82], [1.807, 5.877, 12.473], [8.34, 2.939, 5.115], [7.462, 1.465, 7.457], [3.824, 7.347, 13.275], [3.659, 0.54, 10.266], [4.421, 3.386, 11.761], [9.57, 4.535, 11.229], [3.431, 6.131, 12.324], [3.541, 6.37, 6.868], [8.438, 3.956, 7.2], [7.86, 10.296, 9.465], [2.795, 9.296, 5.546], [7.502, 2.66, 11.803], [5.598, 9.187, 6.126], [7.102, 10.093, 12.038], [0.24, 7.899, 5.679], [0.561, 9.696, 11.312], [7.767, 3.049, 21.866], [3.827, 8.62, 16.318], [8.332, 8.109, 18.471], [4.309, 8.255, 20.278], [7.766, 10.05, 21.867], [3.928, 1.295, 22.364], [5.902, 10.24, 14.636], [1.263, 6.544, 23.459], [7.811, 1.297, 23.824], [10.295, 6.546, 22.065], [10.294, 3.046, 22.067], [0.477, 6.522, 19.667], [2.558, 4.795, 23.835], [1.263, 3.044, 23.459], [7.223, 6.305, 18.471], [2.459, 2.472, 16.905], [9.572, 1.341, 20.207], [7.81, 4.796, 23.822], [6.518, 3.044, 23.453], [9.481, 10.049, 18.279], [9.18, 4.795, 22.351], [0.214, 3.151, 19.784], [0.573, 6.607, 16.175], [5.745, 10.002, 20.122], [0.117, 1.295, 23.88], [5.274, 4.788, 20.401], [7.233, 8.848, 16.974], [5.371, 1.294, 23.885], [4.388, 1.242, 20.29], [4.332, 6.524, 18.342], [1.264, 10.044, 23.459], [0.116, 4.796, 23.881], [2.517, 6.548, 21.878], [1.777, 6.85, 17.888], [5.756, 2.933, 19.832], [7.589, 1.207, 16.448], [3.25, 1.255, 18.491], [10.293, 10.044, 22.068], [4.654, 9.921, 18.458], [1.522, 4.665, 19.287], [5.041, 10.044, 22.072], [6.517, 6.543, 23.453], [2.558, 1.298, 23.836], [5.37, 8.293, 23.884], [3.121, 8.297, 18.484], [9.181, 1.295, 22.352], [9.67, 4.881, 20.269], [2.516, 3.049, 21.876], [7.768, 6.548, 21.866], [5.697, 6.609, 19.764], [1.872, 5.204, 15.792], [2.558, 8.297, 23.833], [3.93, 8.294, 22.362], [1.545, 1.548, 19.6], [5.508, 9.716, 16.46], [5.37, 4.794, 23.884], [7.81, 8.296, 23.821], [7.187, 3.26, 18.509], [0.484, 10.123, 19.65], [8.373, 1.456, 18.237], [0.116, 8.293, 23.881], [5.042, 3.044, 22.072], [2.025, 10.055, 18.212], [6.518, 10.043, 23.454], [9.181, 8.294, 22.351], [6.86, 8.409, 19.821], [6.86, 0.998, 19.519], [9.56, 8.19, 20.177], [5.042, 6.544, 22.07], [3.928, 4.794, 22.363], [2.516, 10.051, 21.877], [9.734, 3.002, 18.037], [2.983, 4.762, 17.639], [2.618, 9.09, 14.484], [9.466, 5.668, 15.45], [1.531, 8.293, 19.902], [8.557, 9.771, 14.414], [1.418, 3.412, 13.866], [4.274, 3.106, 18.568], [7.19, 7.547, 13.779], [1.466, 0.377, 11.949], [0.74, 8.226, 15.11], [5.592, 8.758, 12.75], [7.981, 2.014, 13.189], [4.189, 2.774, 14.801], [6.39, 2.243, 14.848], [8.243, 4.746, 17.263], [9.783, 6.674, 17.95], [2.378, 0.739, 14.914], [7.14, 4.254, 15.372], [7.984, 5.65, 13.856]]}, "structure_after_r2SCAN": {"cell_angstrom": [10.5, 10.5, 29.0], "elements": "O O O O O O Si O Si Si Si O O O O O Si Si Si O O O O O O Si Si Si O O O Si O O O O Si O O O O Si O O O O Si Si O O Si Si O O Si O O O O O Si Si Si Si O O O Si O O O Si O O Hf O O Hf O Hf O O O Hf O Hf O O O O Hf O Hf Hf Hf Hf O O O O O O Hf O O O Hf O Hf O O O O Hf O O Hf Hf O O O Hf O O Hf O Hf O O O Hf Hf O O O Hf Hf O O O O Hf O O Ho Ho O O Ba Ba O O O O Ho O O Ho Ho O O O Ho", "tags": "1011100110110100010100100110001000010111100100001000111100111110010101012111221222212211122121112112112221111211222212122112211221112212211122211111111111111111111", "positions_angstrom": [[7.834, 2.245, 10.189], [5.072, 6.774, 6.413], [5.992, 5.877, 9.728], [7.967, 4.295, 11.72], [1.033, 8.242, 11.947], [7.881, 7.636, 6.076], [1.552, 8.604, 6.418], [5.365, 8.279, 10.615], [4.443, 5.37, 9.637], [4.148, 9.952, 6.251], [8.038, 9.501, 10.856], [3.592, 6.262, 10.695], [2.979, 3.093, 6.32], [3.254, 2.268, 12.077], [3.766, 5.393, 8.143], [9.77, 1.144, 8.508], [4.413, 2.364, 6.552], [3.369, 1.703, 15.46], [8.202, 1.289, 8.911], [4.371, 3.845, 10.217], [1.189, 4.68, 7.902], [5.832, 3.13, 6.244], [9.506, 9.783, 11.602], [2.469, 7.542, 7.283], [9.342, 5.638, 5.355], [0.759, 6.684, 11.54], [3.094, 0.662, 11.753], [9.357, 4.074, 5.801], [6.7, 7.83, 8.267], [0.802, 9.751, 7.282], [0.98, 6.55, 9.938], [0.252, 5.694, 8.763], [4.373, 0.968, 5.703], [9.897, 6.681, 7.763], [2.63, 5.498, 5.82], [7.898, 7.889, 10.524], [3.447, 0.871, 8.705], [-0.041, 3.43, 11.738], [0.746, 9.688, 9.716], [5.873, 2.743, 12.086], [9.802, 6.037, 11.941], [7.42, 2.819, 6.524], [1.883, 1.278, 8.522], [4.156, 4.697, 12.691], [0.444, 3.66, 5.714], [4.423, 2.023, 8.14], [1.805, 4.212, 6.445], [0.62, 0.262, 8.521], [3.785, 10.081, 12.677], [3.784, 10.035, 7.843], [9.432, 7.019, 6.222], [6.34, 7.835, 6.69], [4.466, 0.903, 16.391], [9.645, 4.819, 9.587], [6.447, 7.472, 9.807], [1.797, 5.829, 12.449], [8.34, 2.939, 5.115], [7.462, 1.465, 7.457], [3.797, 7.356, 13.211], [3.674, 0.54, 10.255], [4.413, 3.376, 11.767], [9.528, 4.542, 11.168], [3.418, 6.106, 12.303], [3.541, 6.37, 6.868], [8.438, 3.956, 7.2], [7.876, 10.288, 9.448], [2.795, 9.296, 5.546], [7.495, 2.672, 11.746], [5.598, 9.187, 6.126], [7.105, 10.068, 11.994], [0.24, 7.899, 5.679], [0.568, 9.665, 11.287], [7.846, 2.954, 21.548], [3.803, 8.535, 16.042], [8.376, 8.015, 18.197], [4.364, 8.154, 19.968], [7.846, 9.955, 21.549], [4.008, 1.2, 22.046], [5.947, 10.245, 14.457], [1.342, 6.45, 23.141], [7.89, 1.202, 23.506], [10.374, 6.452, 21.747], [10.373, 2.951, 21.749], [0.543, 6.416, 19.373], [2.637, 4.7, 23.517], [1.342, 2.95, 23.141], [7.272, 6.216, 18.168], [2.484, 2.417, 16.672], [9.632, 1.253, 19.894], [7.889, 4.702, 23.504], [6.597, 2.949, 23.135], [9.542, 9.953, 17.974], [9.26, 4.701, 22.033], [0.297, 3.062, 19.479], [0.604, 6.502, 15.918], [5.808, 9.903, 19.81], [0.196, 1.2, 23.561], [5.287, 4.696, 20.072], [7.261, 8.821, 16.749], [5.45, 1.199, 23.566], [4.455, 1.151, 19.984], [4.385, 6.443, 18.015], [1.343, 9.949, 23.141], [0.196, 4.701, 23.563], [2.596, 6.453, 21.559], [1.824, 6.733, 17.618], [5.814, 2.839, 19.529], [7.72, 1.194, 16.162], [3.289, 1.168, 18.221], [10.372, 9.95, 21.75], [4.685, 9.815, 18.174], [1.607, 4.563, 18.986], [5.12, 9.95, 21.754], [6.596, 6.449, 23.134], [2.637, 1.203, 23.518], [5.449, 8.199, 23.566], [3.151, 8.199, 18.198], [9.26, 1.2, 22.034], [9.744, 4.79, 19.95], [2.595, 2.954, 21.558], [7.847, 6.454, 21.548], [5.734, 6.512, 19.443], [1.92, 5.117, 15.531], [2.637, 8.202, 23.515], [4.009, 8.2, 22.044], [1.601, 1.445, 19.334], [5.496, 9.599, 16.21], [5.45, 4.7, 23.566], [7.889, 8.201, 23.503], [7.299, 3.182, 18.28], [0.53, 10.021, 19.347], [8.455, 1.383, 17.961], [0.195, 8.199, 23.563], [5.121, 2.95, 21.754], [2.063, 9.965, 17.922], [6.597, 9.949, 23.136], [9.26, 8.2, 22.033], [6.914, 8.3, 19.551], [6.904, 0.89, 19.179], [9.62, 8.106, 19.87], [5.121, 6.449, 21.752], [4.008, 4.7, 22.045], [2.595, 9.956, 21.559], [9.828, 2.925, 17.729], [3.061, 4.674, 17.341], [2.568, 9.049, 14.297], [9.522, 5.518, 15.195], [1.586, 8.198, 19.616], [8.596, 9.733, 14.329], [1.232, 3.28, 13.816], [4.369, 3.007, 18.239], [7.142, 7.51, 13.722], [1.466, 0.35, 11.925], [0.708, 8.158, 14.912], [5.59, 8.743, 12.694], [8.03, 2.018, 13.098], [4.246, 2.727, 14.615], [6.428, 2.201, 14.674], [8.32, 4.65, 17.03], [9.823, 6.572, 17.665], [2.352, 0.717, 14.695], [7.133, 4.216, 15.221], [7.933, 5.614, 13.74]]}, "notes_on_the_results": {"known_limit": "Where our DFT code holds a lanthanide's 4f shell in the core, it uses pslibrary's PAW files with an added f projector. That projector was set by agreement with VASP, so a repeat in VASP isn't wholly independent. "}, "run_times": ["melt and quench of 2 cells with the learned potential PET-MAD, 64 runs (163 atoms): 2,783 to 5,676 s each on 4 vCPUs (AMD EPYC, Intel Xeon).", "r²SCAN relaxation in our DFT code, 128 runs (163 atoms): 131 to 1,271 s each on 16 vCPUs (AMD EPYC, Intel Xeon).", "HSE06 single point in our DFT code, 4 runs (163 atoms): 660 to 1,453 s each on 16 vCPUs (Intel Xeon)."]}